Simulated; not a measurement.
{"formula": "BaCaCoF6", "space_group": "P-31c", "property": "orbital make-up of the electronic states", "method": {"name": "r²SCAN+U (U = 2.3 eV on Co), with Löwdin's projections of the states", "program": "our DFT code", "known_error": "In our tests on eleven compounds of Cr to Ni, VASP's U, which acts on other orbitals than our DFT code's, gave the d states 1 to 9 points more of the valence edge, in one made the lowest empty state another band's, and moved the d states' centre up by up to 0.4 eV and the anion's p down by up to 0.6 in the five where those were compared, while another choice of orbitals often changes a share by 10 to 60% of itself."}, "notes": ["Our DFT code projects the states on free atoms' orbitals, made orthogonal by Löwdin's method, and our own script averages over energy, so counts and shares are approximate.", "A shell's centre is the mean energy of the middle 80% of its filled states, over all its element's atoms, and its marks are the means around their 10% and 90% points. Its count includes its share of the bonds, so a formally empty shell has one too.", "What a shell has below the lowest energy that is counted, as in the 2s bands of N, O and F, is left out, so its count can be short.", "Energies are from the valence-band top, and states are counted down to −12 eV, or −17 for Ba 5p. A shell may have gaps between its marks, so its centre is a mean and needn't be a level. Weight in a distant band can pull a mark far out, and the centre too.", "The U lowers the filled states of the shell that it acts on and raises the empty ones, so these figures depend on its size.", "The shares of the highest filled and the lowest empty state are means over any states that are degenerate with them. Those within 0.3 eV can differ, since a flatter band nearby can outweigh that state.", "The rest of the states lies in shells that aren't named, such as most elements' outer s, or in no orbital, as between the atoms. Most metals' empty p shells aren't projected on, so their neighbours' counts and shares take in part of that weight.", "The empty d shells of Ba and Ca are projected on for the shares, and not for the counts.", "The d shells of Ba and Ca are wide enough to take in part of the neighbours' states, so their weight in the filled states can be too high.", "These states are calculated without spin–orbit coupling, which would split Ba 5p.", "The remaining notes are on the crystal's structure and ground state.", "In our tests on five chlorides and bromides, the gap in r²SCAN with a U was up to 1.5 eV too narrow. We have tested no fluoride, whose gap may be several eV too narrow.", "r²SCAN+U can choose the wrong magnetic order, or give one to a crystal that really has none."], "caution": "The crystal's structure or ground state is in some doubt; see the notes after the results.", "structure": {"cell": {"a": 5.691, "c": 10.96}, "sites": [["Ba", "2b", 0, 0, 0], ["Ca", "2c", "1/3", "2/3", 0.25], ["Co", "2d", "2/3", "1/3", 0.25], ["F", "12i", 0.0252, 0.3758, 0.6456]], "relaxed_in": "r²SCAN+U (U = 2.3 eV on Co)", "starting_structure": "a calculated one from the Alexandria database"}, "values": {"filled_shells": {"Ba 5p": {"electrons_per_atom": 5.9, "centre_eV": -10.72, "lower_mark_eV": -10.8, "upper_mark_eV": -9.6}, "Co 3d": {"electrons_per_atom": 7.1, "centre_eV": -2.07, "lower_mark_eV": -5.0, "upper_mark_eV": 0.0}, "F 2p": {"electrons_per_atom": 5.8, "centre_eV": -3.5, "lower_mark_eV": -4.7, "upper_mark_eV": -2.5}}, "shares_within_0.3_eV_of_the_valence_band_top_percent": {"Co 3d": 87, "F 2p": 12}, "shares_within_0.3_eV_of_the_conduction_band_bottom_percent": {"Co 3d": 96, "F 2p": 3, "the rest": 1}, "shares_of_the_highest_filled_state_percent": {"Co 3d": 87, "F 2p": 13}, "shares_of_the_lowest_empty_state_percent": {"Co 3d": 96, "F 2p": 3, "the rest": 1}, "other_spins_edge_below_the_valence_band_top_eV": 0.88, "other_spins_edge_above_the_conduction_band_bottom_eV": 0.56, "top_and_bottom_have_opposite_spins": false}, "ground_state": {"method": "r²SCAN+U", "program": "our DFT code", "energy_above_hull_meV_per_atom": 75, "magnetic_order": "ferromagnetic", "kind_of_order_is_decided_in_this_method": false}, "notes_on_the_results": {"notes": ["The highest energy at which Ba 5p holds most of the states is −10.63 eV, and the next band begins 5.30 eV above that.", "The remaining notes are on the crystal's structure and ground state.", "The magnetic order is undecided, since the lowest states are too close to rank with confidence.", "The electrons with a U may settle in several states, and this is the lowest that a search found in this cell."]}, "run_times": {"this_property": ["Our DFT code, r²SCAN+U single point with density of states, 2 runs (18 atoms, 75 k-points, 605-point k-mesh for the density of states, spin-polarised): 32 to 40 s each on 16 vCPUs (AMD EPYC).", "Of these, the runs added for the analysis of the shells (methods run: r²SCAN+U) used 11 vCPU-minutes.", "Of these, the runs added for the analysis of the band edges (methods run: r²SCAN+U) used 8.5 vCPU-minutes.", "A calculation may also rest on runs that weren't added for it."]}}